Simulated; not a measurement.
{"formula": "MgZnSe2", "space_group": "Cm", "property": "point defect", "of": {"defect": "Zn on Se's site", "site": ["Se", "2a", 0.932, 0, 0.3161]}, "method": {"name": "DD-RSH-CAM supercell at one k-point, with the atoms held where r²SCAN+rVV10 left them after a search in PBEsol, and corrected for its size", "program": "VASP 6.6.1, with our DFT code for the band gap and the permittivities, and pydefect 0.10.1 for the correction", "known_error": "This sort of defect wasn't checked systematically, but donors' levels deeper than 0.1 eV were 0.4 eV from measured ones on average, and anion vacancies' 0.2 eV."}, "notes": ["Charges from +2 to −4 were calculated, in a supercell of 48 atoms whose images lie 10.8 Å apart. There, at one mean-value k-point, away from Γ, VASP relaxed 22 defect structures with PBEsol, and then, with r²SCAN+rVV10, the best at each charge that the defect held. A relaxation stops, often at its first step in the second functional, once it is predicted to gain under 4 meV more in the first or 8 meV in the second, and that gain is counted. One that runs out of steps may have up to 50 meV left. The size correction (after Kumagai and Oba) uses a static permittivity of 7.8 to 8.1 by axis. Of three sites it is on the one that is lowest at a charge of −4, by 1.13 and 1.74 eV in PBEsol. Its other charges were started only there, and on another site its levels may differ. Of the four sites that Se has, only three were calculated.", "Only the nearest neighbours are listed, so longer bonds may be left out.", "The remaining notes are on the crystal's structure and ground state.", "The gap in r²SCAN+rVV10 is typically 20 to 30% too narrow, by our tests."], "caution": "Some of these results are doubtful; see the notes after them.", "structure": {"cell": {"a": 13.558, "b": 4.078, "c": 7.106, "beta": 99.82}, "sites": [["Mg", "2a", 0, 0, 0], ["Mg", "2a", 0.2461, 0, 0.7402], ["Zn", "2a", 0.4944, 0, 0.492], ["Zn", "2a", 0.7483, 0, 0.2495], ["Se", "2a", 0.1913, 0, 0.0683], ["Se", "2a", 0.4371, 0, 0.8005], ["Se", "2a", 0.6781, 0, 0.5452], ["Se", "2a", 0.932, 0, 0.3161]], "relaxed_in": "r²SCAN+rVV10", "starting_structure": "a calculated one from the Alexandria database"}, "values": {"host_band_gap_eV": 3.78, "stable_charges": [2, 1, 0, -1, -2], "further_charges_may_be_stable": true, "transition_levels": [{"charges": "+2/+1", "above_valence_band_eV": 2.15, "below_conduction_band_eV": 1.63}, {"charges": "+1/0", "above_valence_band_eV": 2.33, "below_conduction_band_eV": 1.44}, {"charges": "0/-1", "above_valence_band_eV": 3.3, "below_conduction_band_eV": 0.48}, {"charges": "-1/-2", "above_valence_band_eV": 3.73, "below_conduction_band_eV": 0.05}]}, "ground_state": {"method": "r²SCAN+rVV10", "program": "our DFT code", "energy_above_hull_meV_per_atom": 26, "magnetic_order": "none"}, "notes_on_the_results": {"notes": ["VASP then ran DD-RSH-CAM on five of the defect's structures and on the perfect cell, with the atoms held. Those are the states that were stable in r²SCAN or might become so, and the hybrid hasn't tested any other charge. The valence-band top is the perfect cell's highest level, moved by r²SCAN's step from its k-point to the true top, and the gap of 3.8 eV is DD-RSH-CAM's by our DFT code. DD-RSH-CAM's share of exact exchange falls from 100% at short range to 19% at long range, which is the inverse of the crystal's electronic permittivity, and is half way between at 0.4 Å.", "As the Fermi level rises through the gap, the defect's charge seems to go from +2 to +1, then 0, then −1, then −2. (+2/+1) lies 2.15 eV above the valence-band top and 1.63 eV below the conduction-band bottom. (+1/0) lies 2.33 eV above the valence-band top and 1.44 eV below the conduction-band bottom. (0/−1) lies 3.30 eV above the valence-band top and 0.48 eV below the conduction-band bottom. (−1/−2) lies 3.73 eV above the valence-band top and 0.05 eV below the conduction-band bottom.", "Counting from the valence-band top, the study from r²SCAN+rVV10's energies, in HSE06's gap of 3.0 eV, has (+2/+1) at 1.36 eV; (+1/0) at 1.61 eV; (0/−1) at 2.64 eV. That puts (+2/+1) 1.64 eV, (+1/0) 1.38 eV and (0/−1) 0.36 eV below HSE06's conduction-band bottom.", "At a charge of −2, it has 3 Zn at 2.29 to 2.37 Å and 1 Mg at 2.59 Å, where Se had 3 Zn at 2.46 Å and 1 Mg at 2.57 Å, and lies 0.5 Å off the site, and 2 Zn atoms have moved 0.7 Å off their sites. At a charge of −1, with one unpaired electron and 69% of the atoms' spin on three Zn, it has 3 Zn at 2.38 Å and 1 Mg at 2.68 Å, where Se had 3 Zn at 2.46 Å and 1 Mg at 2.57 Å, and lies 0.4 Å off the site, and one Zn atom has moved 0.8 Å off its site. At a charge of 0, it has 3 Zn at 2.36 to 2.51 Å and 1 Mg at 2.79 Å, where Se had 3 Zn at 2.46 Å and 1 Mg at 2.57 Å, and lies 0.4 Å off the site, and one Zn atom has moved 0.7 Å off its site. At a charge of +1, with one unpaired electron and 69% of the atoms' spin on three Zn, it has 3 Zn at 2.49 to 2.82 Å and 1 Mg at 3.08 Å, where Se had 3 Zn at 2.46 Å and 1 Mg at 2.57 Å, and lies 0.4 Å off the site. At a charge of +2, it has 3 Zn at 2.80 to 2.89 Å and 1 Mg at 3.27 Å, where Se had 3 Zn at 2.46 Å and 1 Mg at 2.57 Å, and lies 0.5 Å off the site.", "That near the conduction-band bottom, and at so high a charge, (−1/−2) may not lie in the gap at all, given the error of the correction for the cell's size.", "The study in r²SCAN has these doubts, which the hybrid hasn't tested. A separate search, for the crystal's doping limits, found this defect lower, with a formation energy at the valence-band top of −0.30 eV at a charge of +4, though perhaps on another site. So a stable charge or a level may be missing or wrong here.", "The charge +1 is stable by only 0.09 eV, which is within this method's error, so it may not be stable at all.", "Another form of this crystal is 2 meV per atom lower, so this one may be unstable to a distortion that this supercell can't hold."]}, "run_times": {"this_property": ["Our DFT code, r²SCAN DFPT permittivity and Born charges with their ground state (8 atoms, 80 k-points, further k-points of its own for the field's response): 27 s on 16 vCPUs (AMD EPYC).", "Our DFT code, RPA@r²SCAN dielectric matrix at one q-point with its ground state (8 atoms, 4 k-points, 807 empty bands, 150 eV screening cutoff): 16 s on 16 vCPUs (AMD EPYC).", "Our DFT code, DD-RSH-CAM single point (8 atoms, 64 k-points): 66 s on 16 vCPUs (AMD EPYC).", "Our DFT code, r²SCAN single point, 2 runs (8 atoms): 10 s (60 k-points) and 20 s (225 k-points) on 4 vCPUs (AMD EPYC).", "Our DFT code, r²SCAN single point with band energies, 3 runs (8 atoms): from 9 s (60 k-points, bands at 5 k-points) to 26 s (96 k-points, bands at 4 k-points) on 4 vCPUs, summing to 60 s.", "Our DFT code, HSE06 single point (8 atoms, 64 k-points): 33 s on 16 vCPUs (AMD EPYC).", "Our DFT code, r²SCAN DFPT Γ-point phonons, permittivity and Born charges with their ground state (8 atoms, 80 k-points, further k-points of its own for the field's response): 43 s on 16 vCPUs (AMD EPYC).", "pydefect, finite-size charge corrections, 29 runs: 2 to 3 s each on 4 vCPUs, summing to 68 s.", "Its runs, timed or not, include those on the perfect crystal, and the semilocal search for the defect's structures."]}}